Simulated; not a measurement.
{"series": "Y adatoms on θ-TaN(0001), with different endings", "what_changes": "the surface's ending", "about": "These values are gathered from the members' own records, and the series may have further members that aren't given here. A pair of members is compared in the methods that have both. The methods disagree on it if two put it in opposite orders, each by more than any stated margin, and it's otherwise too close to tell if one is within that margin. Signs are counted likewise. A percentage is null where the mean size is within the margin. Agreement between methods doesn't show that they're right.", "quantities": [{"quantity": "barrier for hopping, in the easiest direction, in eV", "methods_and_checks": ["Plane-wave PAW in the DFT code. Sites and paths were searched on a learned potential that was corrected to each member's first method, and were converged in every semilocal one, while any hybrid's values are single points. A barrier for hopping is the highest saddle on the lowest route that was found from the adatom's lowest site to a copy of it, less that site's energy. On flat faces, mostly of metals, r²SCAN+rVV10's barriers have a median error of 26% against 87 measurements, which misses our mark of 20%. Only 9 of them weren't on metals."], "members": [{"member": "bare θ-TaN(0001), ending in Ta", "note": "Its own record lists a doubt.", "rev-vdW-DF2": 0.103, "r²SCAN+rVV10": 0.122, "RPBE": 0.105}, {"member": "θ-TaN(0001), with a full layer of NH in the places of the next N", "note": "Its own record lists a doubt. Its lowest site has opened a bond of the surface's caps.", "rev-vdW-DF2": 1.393, "r²SCAN+rVV10": 1.626, "RPBE": 1.654}], "agreement": {"margin": 0.02, "all methods": {"on_each_member's_sign": {"agree": 2, "disagree": 0}, "on_each_pair's_order": {"agree": 1, "disagree": 0}}, "r²SCAN+rVV10 against rev-vdW-DF2": {"on_each_member's_sign": {"agree": 2, "disagree": 0}, "on_each_pair's_order": {"agree": 1, "disagree": 0}, "mean_difference": 0.126, "mean_absolute_difference_as_percent_of_the_mean_size": 16.8, "mean_absolute_difference_in_changes_between_members_as_percent_of_their_mean_size": 16.6}, "RPBE against rev-vdW-DF2": {"on_each_member's_sign": {"agree": 2, "disagree": 0}, "on_each_pair's_order": {"agree": 1, "disagree": 0}, "mean_difference": 0.131, "mean_absolute_difference_as_percent_of_the_mean_size": 17.6, "mean_absolute_difference_in_changes_between_members_as_percent_of_their_mean_size": 20.1}}}, {"quantity": "adsorption energy, in eV", "methods_and_checks": ["Plane-wave PAW in the DFT code. Sites and paths were searched on a learned potential that was corrected to each member's first method, and were converged in every semilocal one, while any hybrid's values are single points. An adsorption energy is from the clean slab and the free atom, and is negative where the atom binds. Against 26 measured adsorption energies of metal atoms, nearly all on metals, r²SCAN+rVV10's median error is 26% (0.53 eV; always guessing the measured median gives 15%), and it binds too strongly in 21. That misses our mark of 10%."], "members": [{"member": "bare θ-TaN(0001), ending in Ta", "note": "Its own record lists a doubt.", "rev-vdW-DF2": -5.201, "r²SCAN+rVV10": -5.501, "RPBE": -4.768}, {"member": "θ-TaN(0001), with a full layer of NH in the places of the next N", "note": "Its own record lists a doubt. Its lowest site has opened a bond of the surface's caps.", "rev-vdW-DF2": -5.548, "r²SCAN+rVV10": -5.841, "RPBE": -4.903}], "agreement": {"margin": 0.02, "all methods": {"on_each_member's_sign": {"agree": 2, "disagree": 0}, "on_each_pair's_order": {"agree": 1, "disagree": 0}}, "r²SCAN+rVV10 against rev-vdW-DF2": {"on_each_member's_sign": {"agree": 2, "disagree": 0}, "on_each_pair's_order": {"agree": 1, "disagree": 0}, "mean_difference": -0.297, "mean_absolute_difference_as_percent_of_the_mean_size": 5.5, "mean_absolute_difference_in_changes_between_members_as_percent_of_their_mean_size": 2.0}, "RPBE against rev-vdW-DF2": {"on_each_member's_sign": {"agree": 2, "disagree": 0}, "on_each_pair's_order": {"agree": 1, "disagree": 0}, "mean_difference": 0.539, "mean_absolute_difference_as_percent_of_the_mean_size": 10.0, "mean_absolute_difference_in_changes_between_members_as_percent_of_their_mean_size": 61.1}}}]}